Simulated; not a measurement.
{"formula": "Ag2CuTaTe4", "space_group": "P-42m", "property": "dielectric response", "method": {"name": "r²SCAN perturbation theory for the field, and r²SCAN+rVV10 finite displacements for the vibrations, at 0 K", "program": "dft", "known_error": "In our tests against measurements, in r²SCAN, electronic permittivities over 5, in transition metals' compounds, were typically 16% too high (12 crystals), and static ones under 20 in those compounds were 13% off (10, mostly measured at room temperature)."}, "notes": ["In our tests on crystals that have gaps under 1.5 eV and no Pb or Bi, the electronic permittivity was up to 40% off.", "Our six compounds of Cu had electronic permittivities 15 to 38% too high.", "The indices and the reflectance, at normal incidence, hold well below the gap and above the vibrations, and the polarisability is by Clausius and Mossotti's relation. A single permittivity is a mean over directions, and the single index and the reflectance follow from the mean electronic permittivity. The principal indices are listed lowest first, and the birefringence is their spread.", "Tensors have x along a and y in the plane of a and b, and a Born tensor is that of the atom at its site's listed position, with a row for each direction of the field.", "The listed frequencies are harmonic, at Γ and transverse, with each degenerate set given once. Stability away from Γ wasn't calculated.", "The static permittivity is for a cell that keeps its shape, so it leaves out any part from a piezoelectric strain.", "The values leave out spin–orbit coupling.", "The remaining notes are on the crystal's structure and ground state.", "r²SCAN+rVV10 puts Cu's and Ag's filled d levels too high, so such a compound's gap is typically 0.6 to 1.1 eV too narrow, and can close."], "values": {"static_permittivity": 7.86, "electronic_permittivity": 7.41, "ionic_permittivity": 0.45, "refractive_index": 2.72, "principal_refractive_indices": [2.673, 2.673, 2.818], "birefringence": 0.145, "reflectance_below_the_gap": 0.214, "electronic_polarisability_Å3_per_formula_unit": 38.6, "static_permittivity_tensor": [[7.6, 0, 0], [0, 7.6, 0], [0, 0, 8.39]], "electronic_permittivity_tensor": [[7.14, 0, 0], [0, 7.14, 0], [0, 0, 7.94]], "born_charges_e": [{"site": "Ag", "mean": 0.4, "tensor": [[0.27, 0, 0], [0, 0.51, 0], [0, 0, 0.4]]}, {"site": "Cu", "mean": 0.19, "tensor": [[0.18, 0, 0], [0, 0.18, 0], [0, 0, 0.21]]}, {"site": "Ta", "mean": 1.2, "tensor": [[1.07, 0, 0], [0, 1.07, 0], [0, 0, 1.46]]}, {"site": "Te", "mean": -0.54, "tensor": [[-0.51, -0.57, 0.54], [-0.57, -0.51, 0.54], [0.64, 0.64, -0.62]]}], "infrared_active_frequencies_cm-1": [47, 80, 88, 113, 118, 149, 169, 176, 210, 210], "permittivity_that_each_adds": [0.01, 0.2, 0.08, 0.0, 0.0, 0.0, 0.01, 0.01, 0.06, 0.08], "other_optical_frequencies_cm-1": [38, 134, 136, 147, 169], "highest_polar_longitudinal_frequency_cm-1": 212}, "structure": {"cell": {"a": 6.309, "c": 5.967}, "sites": [["Ag", "2e", 0.5, 0, 0], ["Cu", "1b", 0.5, 0.5, 0.5], ["Ta", "1d", 0.5, 0.5, 0], ["Te", "4n", 0.2587, 0.2587, 0.2683]], "relaxed_in": "r²SCAN+rVV10", "starting_structure": "a calculated one, made by putting other elements into a structure from the Materials Project or the Crystallography Open Database and relaxing it with the learned potential PET-OMat"}, "ground_state": {"method": "r²SCAN+rVV10", "program": "dft", "energy_above_hull_meV_per_atom": 0, "magnetic_order": "none"}, "notes_on_the_results": {"notes": ["Of the 0.45 that the ions add to the mean permittivity, 0.20 comes from the vibration at 80 cm⁻¹ (kinetic energy 49% Te, 36% Ag and 15% Ta), 0.08 from that at 210 cm⁻¹ (45% Te, 36% Ta and 16% Cu) and 0.08 from that at 88 cm⁻¹ (61% Te, 20% Ta and 17% Cu). The polar vibrations' mean frequency, weighted by what each adds and taken over inverse squares, is 99 cm⁻¹. That leaves out those under 80 cm⁻¹, which together add only 0.01.", "The lowest optical vibration's kinetic energy is 56% Ag and 44% Te, and the highest one's 45% Te, 36% Ta and 16% Cu."]}, "run_times": {"this_property": ["r²SCAN+rVV10 finite-difference Γ-point phonons with their ground state (8 atoms, 54 k-points): 38 s on 16 vCPUs (AMD EPYC).", "r²SCAN DFPT permittivity and Born charges with their ground state (8 atoms, 54 k-points, further k-points of its own for the field's response): 50 s on 4 vCPUs (AMD EPYC).", "Together these used 13 vCPU-minutes."]}}